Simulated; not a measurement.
{"fragment": "Rh(cod)", "formula": "RhC8H12", "covered_by": "N*, 4 in the cell, or 4.0 a nm²", "abbreviations": {"cod": "1,5-cyclooctadiene, C8H12"}, "face": "Rh(111)", "about": "Part of a network of reactions for the thermal atomic layer deposition of Rh on itself. The slab was cut from the crystal at rev-vdW-DF2's lattice (a = 3.811 Å), and is 6.6 Å thick, with its lowest 50% of atoms held. In rev-vdW-DF2's tests of this slab with Cl, CO and an adatom, a finer k-mesh than the energies' moved an energy of adsorption by up to 0.01 eV (0.6%), a wider cell (where the site was the same) by 0.04 eV (2.1%), and more held layers by 0.06 eV (3.0%), where the percentages are of those energies' mean size. The clean slab has no moment in rev-vdW-DF2, but r²SCAN+rVV10 has a magnetic state that is 3 meV an atom lower, which isn't used.", "method": "Plane-wave PAW DFT in our DFT code. rev-vdW-DF2 made the structures and vibrations, from starts that learned potentials proposed, and r²SCAN+rVV10, optB88-vdW and RPBE are single points on those structures. optB88-vdW is close kin to rev-vdW-DF2, so their agreement shows little. RPBE has no dispersion, so it binds large fragments too weakly, to the slab and to each other. A star marks what is adsorbed. Energies are electronic, with no zero-point energy unless they say so. PET-MAD ran with D3 dispersion. The slab is Rh64, with its lowest 32 atoms held, in a cell of 1.01 nm² by 25 Å, with a dipole correction. Its k-mesh is 2×2 shifted for structures and 3×3 shifted for energies, which are extrapolated from a Gaussian smearing of 0.2 eV. Each energy had a search for lower electronic states. rev-vdW-DF2's also tested for a magnet, and the other methods have spin only where it found one. In a bond or a structure the slab's atoms are marked (s) and the layer's (l), and z is from the slab's highest atom under the layer alone. Atoms count as bonded within 1.22 times the sum of their covalent radii plus 0.1 Å, and hollows of different stacking aren't told apart. Wavenumbers are with the slab held still, so by the reduced mass the stretch of a bond to one of its atoms is too low, by up to about half where that atom is much the lighter. The layer is held still too, so the stretch of a heavy atom's bond to one of its light atoms can be several times too low. The layer's copies are spectators, and whatever the equation names is added to them. Every structure has that same count, which stay whole on the slab but are arranged anew, and its energy is taken against the layer alone, as its own search arranged it, which needn't be the lowest way. What is added can squeeze the spectators into the rest of a small cell, which can cost more than on a wide face at this coverage. Only a metal atom that is added, bare or in a complex, may bond to spectators, and not if one of its ligands is their like. Any other bond to one counts as another species, and so as another step. Whether such a layer would form, or last at a process's temperature, isn't tested here.", "the_layer_alone_in_rev-vdW-DF2": {"copies_by_their_bonds": {"N to 3 Rh": 4}}, "known_errors": ["Against 9 binding energies of H, O and small molecules on Ru, Rh and Ir, derived from measurements, the mean absolute error was 0.33 eV (29% of the mean size) in rev-vdW-DF2, 0.49 (43%) in r²SCAN+rVV10, 0.33 (29%) in optB88-vdW and 0.29 (25%) in RPBE. In rev-vdW-DF2, all of them were too strong. RPBE's error is mostly that of NH₃ and two alkanes, which it binds too weakly or not at all. In rev-vdW-DF2, 7 differences between them of over 0.2 eV (0.61 on average) were 25% off, and 100% had the right sign. So rev-vdW-DF2 missed our pass mark (0.2 eV and 25%, with differences under 50% off and 85% right in sign). Trends between faces are barely tested. No measured case had a halogen, a precursor or a large ligand, or was on Mo or a compound.", "In all 26 whole reactions that were checked against tabulated enthalpies (of metal halides, carbonyls and RuO₄), all four methods put the way from the gaseous precursor to the film too far uphill, by a mean 1.6 to 1.9 eV a molecule (47% to 57% of the mean size). Their spread doesn't show this error, and how it's shared among the steps is unknown.", "That check is of clean faces. Among spectators only two values were checked, water's binding among O on Ru and CO's barrier to burning among O on Rh (with 0.44 of a layer, against the measured 0.5), and the mean absolute error was 0.18 eV (20% of the mean size) in rev-vdW-DF2, 0.33 (37%) in r²SCAN+rVV10, 0.18 (21%) in optB88-vdW and 0.27 (30%) in RPBE. These are too few for a pass.", "A lower arrangement may exist. A fragment that is no step's reactant has seldom had such a start.", "Of 161 random states and tops on covered faces, a search twice as long from another seed found one lower by over 0.1 eV for 29 (18%), by 1.12 eV at most, and only a higher one for 25. It found one for 1 of the 2 that had none.", "In 14 random cases with no spin in the narrower cells, VASP's r²SCAN+rVV10 gave the saddles' heights over their two ends within 0.008 eV of this program's on average (1.0% of their mean size), and 0.04 eV at worst."], "search": "The learned potential PET-MAD relaxed 56 starts, and then 32 changes to the lowest. Some were set aside, as it broke up (3 starts). Another learned potential relaxed the lowest again. DFT relaxed 3 of the proposed structures.", "reaction": "Rh(solid) + 8 CH4(g) → Rh(cod)* + 10 H2(g)", "its_energy_eV": {"covered": {"rev-vdW-DF2": 6.45, "r²SCAN+rVV10": 7.2, "optB88-vdW": 6.32, "RPBE": 8.72, "range": "2.40 eV, 33% of their mean size (0.88 eV without RPBE)", "signs": "agree"}, "clean": {"rev-vdW-DF2": 6.74, "r²SCAN+rVV10": 7.48, "optB88-vdW": 6.62, "RPBE": 9.04}}, "rise_from_the_clean_face_eV": {"rev-vdW-DF2": -0.29, "r²SCAN+rVV10": -0.27, "optB88-vdW": -0.3, "RPBE": -0.32, "range": "0.05 eV, 17% of their mean size (0.03 eV without RPBE)", "signs": "agree"}, "in_rev-vdW-DF2": {"bonded": "Rh to 3 Rh; Rh to a spectator's N", "bonded_on_the_clean_face": "Rh to 3 Rh", "bonds_to_the_slab_Å": {"Rh1–Rh(s)": [2.7, 2.8, 2.81]}, "own_bonds_Å": {"Rh1–C2": 2.18, "Rh1–C4": 2.21, "C2–C4": 1.4, "C4–C6": 1.52, "C6–C9": 1.54, "Rh1–C12": 2.14, "C9–C12": 1.51, "Rh1–C14": 2.18, "C12–C14": 1.41, "C14–C16": 1.52, "C2–C19": 1.51, "C16–C19": 1.54}, "bader_charge_e": 0.51, "bader_charges_e": {"Rh1": 0.45, "C2": -0.09, "C4": -0.1, "C6": 0.05, "C9": 0.05, "C12": -0.07, "C14": -0.08, "C16": 0.06, "C19": 0.05}, "work_function_eV": {"the_layer_alone": 5.8, "with_it": 4.42}, "wavenumbers_cm-1": "37 47 61 75 103 137 172 183 238 268 312 332 352 412 453 485 537 667 674 755 766 810 827 837 856 876 940 958 969 978 991 1057 1072 1142 1160 1170 1207 1214 1227 1282 1289 1321 1324 1358 1363 1414 1421 1437 1462 1466 1480 2894 2897 2949 2956 2958 2959 2985 2988 2995 3016 3038 3042", "to_the_nearest_spectators_Å": ["Rh1–N(l) 1.96", "H5–N(l) 2.49", "H3–N(l) 3.47"], "structure_Å": "Rh1 0.00 0.00 2.21; C2 0.96 1.60 3.35; H3 1.23 2.38 2.62; C4 1.80 0.48 3.40; H5 2.64 0.46 2.69; C6 1.93 -0.47 4.58; H7 2.97 -0.83 4.63; H8 1.76 0.09 5.52; C9 0.98 -1.68 4.48; H10 0.82 -2.13 5.48; H11 1.47 -2.46 3.87; C12 -0.34 -1.36 3.84; H13 -0.86 -2.22 3.40; C14 -1.12 -0.20 4.07; H15 -2.17 -0.25 3.75; C16 -0.78 0.89 5.07; H17 -0.21 0.46 5.90; H18 -1.72 1.27 5.50; C19 -0.01 2.05 4.41; H20 0.52 2.65 5.18; H21 -0.73 2.73 3.93; Rh(s) -0.03 -1.66 -0.05; Rh(s) -1.45 0.75 -0.06; Rh(s) 1.24 0.77 -0.05; N(l) -1.37 -0.81 1.07; N(l) 3.97 -0.84 1.04; N(l) 3.96 3.83 1.04"}, "run_times": ["a search for a fragment's layers with the learned potential PET-MAD (84 atoms): 974 s on 16 vCPUs (AMD EPYC).", "anneals by molecular dynamics, and relaxations with a learned potential, and not DFT (68 atoms): 95 s on one shared H100.", "relaxations with a learned potential, and not DFT, 2 runs (68 to 89 atoms): 1 to 2 s each on one shared H100.", "rev-vdW-DF2 relaxation of a slab in our DFT code, 7 runs (68 to 89 atoms): 28 to 1,143 s each on 16 vCPUs (AMD EPYC, Intel Xeon).", "rev-vdW-DF2 single point on a slab in our DFT code, with a search for lower electronic states, 4 runs (68 to 89 atoms): 26 to 1,235 s each on 16 vCPUs (AMD EPYC, Intel Xeon).", "a search for a fragment's poses with the learned potential PET-MAD (85 atoms): 816 s on 16 vCPUs (AMD EPYC).", "a search for a fragment's poses among spectators with the learned potential PET-MAD (89 atoms): 599 s on 16 vCPUs (Intel Xeon).", "r²SCAN+rVV10 single point on a slab in our DFT code, with a search for lower electronic states, 2 runs (68 to 89 atoms): 151 to 224 s each on 16 vCPUs (AMD EPYC, Intel Xeon).", "optB88-vdW single point on a slab in our DFT code, with a search for lower electronic states, 2 runs (68 to 89 atoms): 45 to 60 s each on 16 vCPUs (AMD EPYC, Intel Xeon).", "RPBE single point on a slab in our DFT code, with a search for lower electronic states, 2 runs (68 to 89 atoms): 93 to 134 s each on 16 vCPUs (Intel Xeon).", "rev-vdW-DF2 force constants of an adsorbate by finite differences in our DFT code, 4 runs (89 atoms): 660 to 1,505 s each on 16 vCPUs (Intel Xeon)."]}